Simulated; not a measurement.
{"formula": "BiMnIn2S6", "space_group": "P-1", "property": "magnetic ground state among collinear orders", "method": {"name": "r²SCAN", "program": "dft", "known_error": "On insulators without a U in our tests, it told rightly whether a magnet has a net moment or is an antiferromagnet in 124 of 135, missed measured ordered moments by 0.4 μB on average, and gave an order to 9 of 22 that really have none. Its competing phases and elements may have used any of our builds. Put on one zero, their energies agreed within 0.13 meV per atom in nine of ten, but about one magnetic run in fifty ended in another state."}, "notes": ["The moments are spins alone, and a site's is that within a sphere whose radius is about 0.4 of its atom's shortest bond.", "A label such as S4 counts that element's sites, in the structure's order.", "The values with spin–orbit coupling rest on a further run, with no atom moved and the spins started along c. All the others leave it out.", "Without spin–orbit coupling, the gap in r²SCAN of a compound of Pb, Bi or Po can be far wider than the real one, as it is in PbTe and Bi₂Te₃."], "caution": "Some of these results are doubtful; see the notes after them.", "structure": {"cell": {"a": 6.741, "b": 8.269, "c": 8.802, "alpha": 87.78, "beta": 81.29, "gamma": 83.08}, "sites": [["Bi", "2i", 0.2454, 0.0947, 0.403], ["Mn", "2i", 0.2494, 0.7383, 0.7705], ["In", "2i", 0.2073, 0.5875, 0.2599], ["In", "2i", 0.2909, 0.2312, 0.9151], ["S", "2i", 0.0739, 0.1247, 0.138], ["S", "2i", 0.1347, 0.4699, 0.7799], ["S", "2i", 0.1376, 0.7724, 0.4841], ["S", "2i", 0.3448, 0.0137, 0.7135], ["S", "2i", 0.3679, 0.7333, 0.0347], ["S", "2i", 0.4336, 0.3695, 0.3651]], "relaxed_in": "r²SCAN", "starting_structure": "a calculated one from the Alexandria database"}, "values": {"magnetic_order": "antiferromagnetic", "kind_of_order_is_decided_in_this_method": true, "net_moment_μB_per_formula_unit": 0.0, "site_moments_μB": {"Mn": [3.7, -3.7], "S4": [0.04, -0.04], "S6": [0.05, -0.05], "S1": [0.06, -0.06]}, "with_spin_orbit": {"sizes_of_spin_moments_μB": {"Mn": 3.7}}, "without_it_on_the_same_k_points": {"sizes_of_spin_moments_μB": {"Mn": 3.7}}, "list_of_orders": [{"order": "parallel spins", "energy_meV_per_magnetic_atom": 0}, {"order": "the ground state's order (spins opposed in none of the Mn–Mn pairs at 6.43 Å and half at 6.51 Å)", "energy_meV_per_magnetic_atom": 1.8}, {"order": "spins opposed in half of the Mn–Mn pairs at 6.43 Å and half at 6.51 Å", "energy_meV_per_magnetic_atom": 2.0}, {"order": "spins opposed in all of the Mn–Mn pairs at 6.43 Å and all at 6.51 Å", "energy_meV_per_magnetic_atom": 2.3}]}, "ground_state": {"method": "r²SCAN", "program": "dft", "energy_above_hull_meV_per_atom": 94}, "notes_on_the_results": {"notes": ["By their coarse meshes of k-points, the list's energies can be several meV off.", "The crystal's relaxation began in space group C2/c with 20 atoms in the primitive cell, and didn't keep that symmetry.", "Spins are parallel out to 6.40 Å, and opposed in half of the Mn–Mn pairs at 6.56 Å and in all at 6.74 Å. The spins form alternating (101) layers, 5.7 Å apart. With its spins parallel, the net moment is 4.00 μB per formula unit, which counts the spin outside the spheres too.", "This is the lowest state found from nine collinear starts. The list's distances and energies, per Mn, are from rougher runs with fewer k-points, on the structure to which parallel spins first relaxed. With the two compared states relaxed and with the full k-points, this state lies 3.7 meV per Mn below parallel spins. The list leaves out further states, from +4.9 up. In the list, the states at 0 and +2.0 are metals.", "Parallel spins gain 6.9 meV per Mn by a distortion that changes the crystal's symmetry, to which an opposed order led, and the comparison allows for that.", "The ground state's band edges weren't searched for again with spin–orbit coupling, so its gap with that may be too wide."]}}